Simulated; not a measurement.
{"formula": "Cu", "space_group": "Fm-3m", "property": "dilute substitutional solute", "of": {"solute": "Sn"}, "method": {"name": "r²SCAN supercell, relaxed in a fixed cell and corrected for its strain", "program": "dft", "known_error": "In pure non-magnetic metals, plain r²SCAN missed 22 measured heats of solution by 0.13 eV on average and up to 0.5, 32 changes of volume by 0.6 Å³ and up to 3.8, with transition metals' the worst, and 18 bindings with a vacancy by 0.07 eV and up to 0.2, and all three heats at saturation were 0.3 to 0.7 eV too high."}, "notes": ["One atom of Sn took the place of one of Cu in a supercell of 64 atoms that repeats every 10.1 Å, and the atoms were relaxed in the fixed cell.", "No site between the atoms was calculated. Each relaxation kept its starting symmetry, so a lower form with less would have been missed. Zero-point motion and the entropy of vibrations are left out."], "caution": "Some of these results are doubtful; see the notes after them.", "structure": {"cell": {"a": 3.577}, "sites": [["Cu", "4a", 0, 0, 0]], "relaxed_in": "r²SCAN", "starting_structure": "a measured one from the Crystallography Open Database"}, "values": {"replaces": "Cu", "heat_of_solution_from_its_element_eV": 0.61, "heat_of_solution_at_saturation_eV": 0.61, "change_of_volume_Å3_per_solute_atom": 10.3, "strongest_binding_with_a_neighbouring_vacancy_eV": 0.37}, "ground_state": {"method": "r²SCAN", "program": "dft", "energy_above_hull_meV_per_atom": 0, "magnetic_order": "none"}, "notes_on_the_results": {"notes": ["Its heat of solution is 0.61 eV, counted from grey Sn (space group Fd-3m). None of the compounds of Sn that were calculated would form first, so the heat at saturation is the same. The higher that is, the less dissolves. r²SCAN puts grey tin about 0.1 eV too low beside the metal, which raises a heat that is counted from it.", "Relaxing moves the nearest atoms: 12 Cu by 0.08 Å outwards on average. By the cell's stress and the host's bulk modulus, each atom of Sn would swell the crystal by 10.3 Å³, or 90% of a mean atom's volume. For the fixed cell's strain, 0.05 eV has been taken off its energy there. For so large a misfit, larger cells changed the heats by up to 0.2 eV in our tests. No moment was put on the solute.", "Its binding energy with a vacancy of Cu at 2.53 Å is 0.37 eV, so they attract. There the Sn moves 0.21 Å towards the empty site. That is counted from the solute and the vacancy in cells of their own, with every cell corrected for its strain.", "The remaining notes are on the crystal's structure and ground state.", "Only estimates put some other structures of this formula higher, so one may still be lower. They rest partly on a stored DFT result in the DFT code's r²SCAN+rVV10, shifted by a fit to the scale of the DFT code's r²SCAN, and partly on structures that a learned potential relaxed, and DFT didn't."]}, "run_times": {"this_property": ["Choice of a supercell: 6 s on 16 vCPUs (AMD EPYC).", "r²SCAN single point, 3 runs (1 atom, 24×24×24 k-mesh): 4 to 5 s each on 4 vCPUs (AMD EPYC), summing to 14 s.", "r²SCAN single point, 6 runs: from 32 s (64 atoms, 3×3×3 k-mesh, spin-polarised) to 5.3 min (63 atoms, 6×6×6 k-mesh) on 16 vCPUs (AMD EPYC), summing to 9.7 min.", "r²SCAN relaxation in a fixed cell, 6 runs (3×3×3 k-mesh): from 21 s to 1.7 min (both of those: 64 atoms, 4 steps) on 16 vCPUs (AMD EPYC), summing to 4.6 min.", "Together these used 3.8 vCPU-hours.", "Its runs, timed or not, include those on the perfect crystal, but not any shared ones behind its elements' energies and its competing phases."]}}